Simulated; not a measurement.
{"formula": "YPtAl11", "space_group": "C2/m", "property": "relaxed structure and formation energy", "method": {"name": "r²SCAN", "program": "dft", "known_error": "On alloys and other crystals with few anions or none in our tests, it missed measured formation enthalpies by 0.05 eV per atom and volumes by 1.5% on average. Its competing phases and elements may have used any of our builds. Put on one zero, their energies agreed within 0.13 meV per atom in nine of ten, but about one magnetic run in fifty ended in another state."}, "notes": ["A learned potential took the relaxation's first steps, and DFT finished it. No distortion of lower symmetry was looked for, except any that an order of spins or orbitals brings, so the crystal may be unstable against one.", "The values with spin–orbit coupling rest on a further run, with no atom moved. All the others leave it out.", "The hull is built from a list of measured and predicted phases of these elements, in the same method. Most of those were relaxed by a learned potential and then loosely by DFT, which in a few left the potential's cell as it was.", "In our tests the cohesive energies of 22 transition metals missed by 0.4 eV per atom on average, and a compound carries its elements' errors in proportion.", "The states at the Fermi level are averaged over about 0.1 eV.", "A label such as Al1 counts that element's sites, in the structure's order.", "The formation energy is relative to hcp Y (ferromagnetic in r²SCAN, unlike the real metal; the moments lower that metal by about 40 meV per Y atom), fcc Pt and fcc Al.", "Our list of phases has no other structure of this formula, so none was compared."], "structure": {"cell": {"a": 5.174, "b": 12.655, "c": 7.127, "beta": 109.95}, "sites": [["Y", "2a", 0, 0, 0], ["Pt", "2d", 0, 0.5, 0.5], ["Al", "2c", 0, 0, 0.5], ["Al", "4e", 0.25, 0.25, 0], ["Al", "8j", 0.108, 0.3915, 0.2221], ["Al", "8j", 0.172, 0.1764, 0.3552]], "relaxed_in": "r²SCAN", "before_relaxation": {"source": "a guess, made by putting other elements into a known structure and scaling its cell", "space_group": "C2/m", "cell": {"a": 5.178, "b": 12.613, "c": 7.278, "beta": 108.82}, "sites": [["Y", "2a", 0, 0, 0], ["Pt", "2d", 0, 0.5, 0.5], ["Al", "2c", 0, 0, 0.5], ["Al", "4e", 0.25, 0.25, 0], ["Al", "8j", 0.1086, 0.3913, 0.2357], ["Al", "8j", 0.1837, 0.1743, 0.3606]]}}, "values": {"formation_energy_eV_per_atom": -0.285, "energy_above_hull_meV_per_atom": 109, "cohesive_energy_eV_per_atom": 4.08, "band_gap_eV": 0.0, "states_at_fermi_level_per_eV_per_atom": 0.44, "unenhanced_sommerfeld_coefficient_mJ_per_K2_per_mol_of_atoms": 1.04, "density_g_per_cm3": 4.4, "volume_Å3_per_atom": 16.87, "magnetic_order": "none", "formation_energy_with_spin_orbit_eV_per_atom": -0.282, "band_gap_with_spin_orbit_eV": 0.0, "states_at_fermi_level_with_spin_orbit_per_eV_per_atom": 0.44, "dimensions_of_bonding": 3, "is_polar": false, "nearest_neighbours_Å": {"Al–Al": 2.59, "Pt–Al": 2.59, "Y–Al": 3.26}, "neighbours": {"Y": "18 Al at 3.26 to 3.56 Å and 2 Pt at 3.62 Å", "Pt": "10 Al (2 at 2.59, 4 at 2.62 and 4 at 2.78 Å) and 2 Y at 3.62 Å [icosahedron]", "Al1": "2 Pt at 2.59 Å, 8 Al (4 at 2.68 and 4 at 2.73 Å) and 2 Y at 3.56 Å [icosahedron]", "Al2": "10 Al at 2.59 to 2.88 Å and 2 Y at 3.42 Å [icosahedron]", "Al3": "1 Pt at 2.62 Å, 9 Al at 2.65 to 2.98 Å and 2 Y at 3.27 and 3.30 Å [distorted icosahedron]", "Al4": "12 Al at 2.69 to 3.32 Å, 1 Pt at 2.78 Å and 1 Y at 3.26 Å"}, "lowest_mixture_of_other_formulas": [{"formula": "Al", "share_of_atoms": 0.513}, {"formula": "Y4Pt9Al24", "space_group": "P-1", "share_of_atoms": 0.316, "formation_energy_eV_per_atom": -0.993, "structure_is_by_analogy": true}, {"formula": "YAl3", "space_group": "P6_3/mmc", "share_of_atoms": 0.171, "formation_energy_eV_per_atom": -0.468, "structure_is_from": "the Materials Project"}], "energy_above_that_mixture_meV_per_atom": 109}, "notes_on_the_results": {"notes": ["No moments survive from a start with parallel spins."]}, "run_times": {"relaxation_and_ground_state": ["The learned potential PET-MAD, first guess at the structure, which DFT may not use (13 atoms): 11 s on 4 vCPUs (AMD EPYC).", "r²SCAN single point, 2 runs (13 atoms): 11 s (160 k-points, light settings) and 14 s (48 k-points, spin-polarised) on 4 vCPUs (AMD EPYC).", "r²SCAN single point, 2 runs (13 atoms): 8 s (160 k-points, spin-polarised, light settings) and 10 s (450 k-points) on 16 vCPUs (AMD EPYC).", "r²SCAN relaxation, 2 runs (13 atoms, 7 steps): 14 s (192 k-points) and 20 s (450 k-points) on 16 vCPUs (AMD EPYC).", "r²SCAN single point with band energies (13 atoms, 240 k-points, bands at 330 k-points): 12 s on 16 vCPUs (AMD EPYC).", "r²SCAN single point with density of states (13 atoms, 96 k-points, 768-point k-mesh for the density of states): 10 s on 16 vCPUs (AMD EPYC).", "r²SCAN+SOC single point with density of states (13 atoms, 96 k-points, 768-point k-mesh for the density of states): 18 s on 16 vCPUs (AMD EPYC).", "Together these used 27 vCPU-minutes."]}}